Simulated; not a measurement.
{"reaction": "AlMe2(NMe2) → AlMe2 + NMe2", "what": "Loss of NMe2 from (dimethylamido)dimethylaluminium as a radical, in the gas", "ligands": {"Me": "methyl", "NMe2": "dimethylamido"}, "about": "Each species is calculated as one uncharged molecule in vacuum, in its lowest form found, whatever its form in a real solid, liquid or vapour. Molecules are chosen to fill series, and some have never been made.", "series": ["Loss of NMe2 from MMe2(NMe2) as a radical, in the gas", "Loss of X from AlMe2X as a radical, in the gas", "Loss of NMe2 from Al(NMe2)Z2 as a radical, in the gas", "Loss of NMe2 from Al(NMe2)ₙMe₃₋ₙ as a radical, in the gas"], "method": {"program": "The DFT code, in Gaussian basis sets, with all electrons and scalar relativity (X2C).", "structures": "Shapes, conformers and spins were searched with the learned potential OrbMol-v2. The lowest few of each spin were then relaxed in PBE0-D3(BJ), which also gave the harmonic vibrations. That used x2c-TZVPPall on C and H, and the energies' basis on other atoms.", "energies": "Single points on those structures, each with a search for lower electronic states, in x2c-TZVPPall (quadruple zeta from K on) with added diffuse functions, and with no counterpoise correction. Open shells are unrestricted, and so is a singlet where that lowers it. Each species has the spin that is lowest in ωB97M-V, which is the main method. ωB97M(2) is a double hybrid.", "CCSD(T)": "On restricted Hartree–Fock orbitals, in x2c-TZVPPall, plus MP2's change on going to x2c-QZVPPall with added diffuse functions. Hf to Hg instead have cc-pwCVTZ-PP and cc-pwCVQZ-PP, with core potentials. The valence is correlated, with any shells just under it, and the rest is frozen. It isn't extrapolated to a complete basis.", "thermal_terms": "An ideal gas at 1 bar, of rigid rotors with PBE0-D3(BJ)'s unscaled harmonic vibrations. The entropy of modes under about 100 cm⁻¹ is damped by Grimme's formula. Only one conformer counts, so entropies and free energies of floppy molecules are rough. All the methods share these terms, and the spin–orbit shift.", "charges_and_bond_orders": "Intrinsic charges and spin populations come from the DFT code's own form of intrinsic atomic orbitals, and bond orders are Wiberg–Mayer indices in similar orbitals.", "spin_orbit_coupling": "Only degenerate radicals' first-order lowering is counted, from their PBE0 orbitals, or for a free atom from the DFT code's built-in PBE atom."}, "check_against_measurements": "This reaction counts as unchecked, as the check had too few cases like it. On 36 measured main-group bond enthalpies (nearly all to H, halogens or alkyls, and none of them to Ga or In), ωB97M-V is off by a mean of 10 kJ/mol (3.1%), and passes the marks that were set beforehand.", "check_of_the_search": "Of 139 random reactions that were searched again, with 2.5 times the effort and other random starts, 0 of 263 species and 2 of 32 saddles came out over 4 kJ/mol lower. The largest fall in a barrier was 41 kJ/mol (13%). The reaction enthalpies moved by a mean of 0.1 kJ/mol (0.04%). That leaves out 1 whose repeat hadn't ended.", "products_less_reactants": {"enthalpy_at_298_K_kJ_per_mol": {"ωB97M-V": 405.5, "PBE0-D3(BJ)": 376.2, "r²SCAN-D4": 369.1, "ωB97M(2)": 405.7, "CCSD(T)": 404.0}, "agreement": "The 5 values agree on its sign. They span 37 kJ/mol, or 9% of ωB97M-V's.", "its_parts_kJ_per_mol": {"ωB97M-V electronic energy": 419.7, "spin–orbit shift": 0.0, "PBE0-D3(BJ) zero-point energy": -17.1, "heating to 298 K": 2.9}, "PBE0-D3(BJ)_entropy_at_298_K_J_per_mol_K": 187, "ωB97M-V_Gibbs_energy_at_1_bar_kJ_per_mol": {"298 K": 350, "500 K": 312, "700 K": 275}, "D3(BJ)_dispersion's_part_of_PBE0's_value_kJ_per_mol": 9.9}, "the_broken_bond_in_PBE0-D3(BJ)": {"ligand": "NMe2", "distances_Å": {"Al–N": 1.781}, "bond_order": 0.92, "relaxed_force_constant_N_per_m": 371, "ligand's_intrinsic_charge_e": -0.38, "ligand's_Bader_charge_e": -0.8, "electronic_energy_to_part_the_unrelaxed_fragments_kJ_per_mol": 393, "their_relaxation_afterwards_kJ_per_mol": {"the rest": -3, "the ligand": -1}}, "ceilings_on_the_rate": {"method": "A rough ceiling, as no path was searched: the equilibrium constant, times the rate at which the two products would rejoin if every collision of hard spheres 5 Å across did so, and at most kT/h. A barrier to rejoining, a change of spin or the need to line up makes the real rate lower, perhaps by powers of ten. It's the forward rate alone, in the high-pressure limit, so a small molecule at a reactor's pressure can be far slower, and a surface far faster. The rates aren't checked against measurements, and an error of 10 kJ/mol changes one 8-fold at 300 °C. The methods share their entropies, whose error can be tenfold too, and isn't in the spread.", "200 °C": {"log10_of_the_rate_per_s": {"ωB97M-V": -25.1, "PBE0-D3(BJ)": -21.9, "r²SCAN-D4": -21.1, "ωB97M(2)": -25.1, "CCSD(T)": -24.9}, "spread_across_methods_in_powers_of_ten": 4.0, "in_ωB97M-V": {"set_by": "the products' parting", "ΔH_kJ_per_mol": 405, "log10_of_the_prefactor_of_exp(−ΔH/RT)_per_s": 19.6}}, "300 °C": {"log10_of_the_rate_per_s": {"ωB97M-V": -17.3, "PBE0-D3(BJ)": -14.7, "r²SCAN-D4": -14.0, "ωB97M(2)": -17.3, "CCSD(T)": -17.2}, "spread_across_methods_in_powers_of_ten": 3.3, "in_ωB97M-V": {"set_by": "the products' parting", "ΔH_kJ_per_mol": 404, "log10_of_the_prefactor_of_exp(−ΔH/RT)_per_s": 19.5}}, "400 °C": {"log10_of_the_rate_per_s": {"ωB97M-V": -11.9, "PBE0-D3(BJ)": -9.6, "r²SCAN-D4": -9.1, "ωB97M(2)": -11.9, "CCSD(T)": -11.8}, "spread_across_methods_in_powers_of_ten": 2.8, "in_ωB97M-V": {"set_by": "the products' parting", "ΔH_kJ_per_mol": 403, "log10_of_the_prefactor_of_exp(−ΔH/RT)_per_s": 19.4}}}, "species": [{"species": "AlMe2(NMe2)", "name": "(dimethylamido)dimethylaluminium", "formula": "C4H12AlN", "spin": "singlet", "starts_relaxed": {"by the learned potential": 24, "by DFT, until clearly higher": 1}, "in_PBE0-D3(BJ)": {"bonds_to_the_centre": [{"ligand": "Me", "count": 2, "distances_Å": {"Al–C": 1.956}, "bond_order": 0.83, "relaxed_force_constant_N_per_m": 228, "ligand's_intrinsic_charge_e": -0.38}, {"ligand": "NMe2", "count": 1, "distances_Å": {"Al–N": 1.781}, "bond_order": 0.92, "relaxed_force_constant_N_per_m": 371, "ligand's_intrinsic_charge_e": -0.38}], "angles_degrees": {"C–Al–C": [125], "C–Al–N": [118]}, "centre's_charge_e": {"intrinsic": 1.14, "Bader": 2.33}, "dipole_moment_D": 0.16, "highest_filled_level_eV": -6.14, "orbital_gap_eV": 5.76, "zero_point_energy_kJ_per_mol": 402.3, "entropy_at_298_K_J_per_mol_K": 404, "strongest_harmonic_infrared_bands_[cm⁻¹,km/mol]": [[712, 111], [756, 134], [1028, 122], [2974, 222], [3003, 107]], "atoms_Å": "Al 0.000 0.000 0.000; C -0.134 -0.514 -1.883; H -1.086 -0.198 -2.318; H 0.654 -0.051 -2.485; H -0.056 -1.595 -2.018; C 0.191 -1.251 1.491; H 1.124 -1.086 2.038; H 0.189 -2.291 1.156; H -0.620 -1.140 2.217; C -0.195 2.778 -0.601; N -0.057 1.737 0.387; C 0.032 2.270 1.723; H 0.660 3.469 -0.586; H -1.098 3.382 -0.433; H -0.261 2.355 -1.605; H -0.861 2.852 1.989; H 0.136 1.467 2.456; H 0.897 2.939 1.836"}}, {"species": "AlMe2", "name": "dimethylaluminium", "formula": "C2H6Al", "spin": "doublet", "⟨S²⟩_in_ωB97M-V": 0.751, "starts_relaxed": {"by the learned potential": 16, "by DFT, until clearly higher": 1}, "in_PBE0-D3(BJ)": {"bonds_to_the_centre": [{"ligand": "Me", "count": 2, "distances_Å": {"Al–C": 1.969}, "bond_order": 0.87, "relaxed_force_constant_N_per_m": 207, "ligand's_intrinsic_charge_e": -0.38}], "angles_degrees": {"C–Al–C": [118]}, "centre's_charge_e": {"intrinsic": 0.76, "Bader": 1.49}, "centre's_intrinsic_spin_population": 0.82, "dipole_moment_D": 0.43, "highest_filled_level_eV": -4.98, "orbital_gap_eV": 3.22, "zero_point_energy_kJ_per_mol": 182.5, "entropy_at_298_K_J_per_mol_K": 312, "strongest_harmonic_infrared_bands_[cm⁻¹,km/mol]": [[672, 60], [738, 74], [1185, 15], [3021, 20], [3096, 20]], "atoms_Å": "Al 0.000 0.000 0.000; C 1.318 0.238 1.444; H 0.907 0.658 2.362; H 1.767 -0.732 1.685; H 2.128 0.891 1.100; C 0.656 -0.666 -1.733; H 1.182 -1.616 -1.586; H -0.125 -0.820 -2.479; H 1.383 0.043 -2.143"}}, {"species": "NMe2", "name": "dimethylaminyl radical", "formula": "C2H6N", "smiles": "C[N]C", "spin": "doublet", "⟨S²⟩_in_ωB97M-V": 0.754}], "run_times": ["search over shapes, conformers and spins, with the learned potential OrbMol-v2, 3 runs (9 to 18 atoms): 11 to 110 s each on 4 vCPUs (AMD EPYC).", "PBE0-D3(BJ) relaxations and vibrations, in the DFT code (18 atoms): 95 s on 8 vCPUs (AMD EPYC).", "single points in four functionals, with PBE0's charges and bond orders, in the DFT code (18 atoms): 59 s on 8 vCPUs (AMD EPYC).", "PBE0-D3(BJ) relaxations and vibrations, in the DFT code, 2 runs (9 atoms): 16 to 30 s each on 4 vCPUs (AMD EPYC).", "single points in four functionals, with PBE0's charges and bond orders, in the DFT code, 2 runs (9 atoms): 31 to 47 s each on 4 vCPUs (AMD EPYC).", "CCSD(T) in a triple-zeta basis, and MP2 in a quadruple-zeta one, in the DFT code (18 atoms): 144 s on 16 vCPUs (AMD EPYC).", "CCSD(T) in a triple-zeta basis, and MP2 in a quadruple-zeta one, in the DFT code, 2 runs (9 atoms): 18 to 28 s each on 8 vCPUs (AMD EPYC).", "PBE0-D3(BJ) single points of the two unrelaxed fragments, in the DFT code (9 atoms): 9 s on 4 vCPUs (AMD EPYC)."]}